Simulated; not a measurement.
{"material": "amorphous Hf₆₈Zr₃₂ oxynitride with 41% N", "family": "amorphous high-κ oxides", "design": {"base": "Hf", "second": "Zr", "second_percent": 32, "third": null, "third_percent": 0, "fourth": null, "fourth_percent": 0, "nitrogen": 41}, "nominal_atomic_percent": {"Hf": 25.57, "N": 25.59, "O": 36.82, "Zr": 12.03}, "method": "One cell of this glass, which learned potentials quenched from the melt and DFT then relaxed. One cell's values scatter about the glass's. Springs kept the hot anions from pairing. So fast a quench leaves more disorder than a real glass has, and the composition may really crystallise or unmix. VASP then calculated the cells in r²SCAN+rVV10 at one k-point, without spin. A cell counts as relaxed if no force is over 0.15 eV/Å. A learned potential proposes how the ions follow a strain or a field, and directions in which it slides are pinned. That can leave one cell's modulus a fifth too high. The moduli are Voigt's averages, an upper bound. Neighbours are counted within 1.32 times the cation's usual distance to its three nearest anions, and their means are over the cations. The mean bond length averages each kind of bond's median. The formation energy is from the elements' crystals and molecules, whose runs had their own cutoff and k-meshes, with no correction. The electrons' responses are plain r²SCAN's. The spectrum is of independent electrons on a finer mesh, with the empty bands raised by HSE06's shift. Tauc's line is fitted where α is 30,000 to 200,000 per cm, and no gap is given where it ends well below the cells' lowest transitions. The index is at 633 nm, from ε∞ in a finite field, with that spectrum's dispersion.", "check_against_measurements": {"summary": "Against measurements on dense films and bulk glasses of oxides and oxynitrides, this method's mean error, and its root-mean-square error in a change, were: density 1% low and 5% (45 cases); Young's modulus 18% low and 21% (29 cases); index 1% high and 3% (34 cases); dielectric constant κ 3% low and 37% (76 cases); Tauc gap 13% low and 23% (31 cases, and 1 with no value). Over amorphous materials of all sorts, they were 1% high and 2% for 50 bond lengths, and 1% high and 13% for 53 coordination numbers. No formation energy or thermal conductivity was compared.", "properties": {"density": {"bar": "met", "least_change_taken_as_resolved": "12%"}, "Young's modulus": {"bar": "missed, with an error in a change of 21% (23% among films), against a bar of 11% and 64% for predicting no change", "least_change_taken_as_resolved": "26%"}, "refractive index": {"bar": "missed, with an error in a change of 4.1% among films, against a bar of 3.5% and 19% for predicting no change", "least_change_taken_as_resolved": "7%"}, "dielectric constant κ": {"bar": "missed, with an error in a change of 37% (45% among films), against a bar of 15% and 90% for predicting no change", "least_change_taken_as_resolved": "57%"}, "Tauc gap": {"bar": "missed, with an error in a change of 23%, against a bar of 9% and 39% for predicting no change", "least_change_taken_as_resolved": "26%"}, "mean bond length": {"bar": "missed, with an error in a change of 2.7% among films, against a bar of 2% and 22% for predicting no change", "least_change_taken_as_resolved": "4%"}, "mean coordination number": {"bar": "missed, with an error in a change of 13% (15% among films), against a bar of 10% and 69% for predicting no change", "least_change_taken_as_resolved": "17%"}}}, "known_limit": "In the comparison with measurements, five of nine films with much La or Zr had a calculated κ of 1.6 to 1.8 times the measured one, though two of LaLuO₃ had a third too little. So a rise in κ that comes from adding either may not be real.", "atoms_in_the_cell": {"Hf": 26, "N": 26, "O": 37, "Zr": 12}, "density_g_per_cm3": 8.571, "youngs_modulus_gpa": 154.344, "mean_coordination": 5.868, "mean_bond_length_angstrom": 2.125, "formation_energy_ev_per_atom": -2.862, "static_dielectric_constant": 23.282, "refractive_index": 2.44, "tauc_gap_ev": 3.552, "bulk_modulus_gpa": 144.004, "shear_modulus_gpa": 58.403, "electronic_dielectric_constant": 5.609, "hse06_gap_between_levels_at_gamma_ev": 3.321, "failures": [], "structure_from_the_learned_potential": {"cubic_cell_side_angstrom": 10.916, "positions_angstrom": {"Hf": [[5.744, 2.738, 5.967], [0.283, 3.648, 8.395], [0.774, 2.385, 2.685], [1.938, 6.645, 9.648], [8.662, 1.666, 0.528], [6.4, 5.238, 1.031], [10.362, 4.473, 0.691], [10.263, 6.997, 7.473], [3.11, 2.04, 7.573], [4.44, 5.701, 4.14], [9.111, 7.29, 1.148], [0.281, 1.682, 5.803], [7.574, 5.808, 6.277], [1.642, 8.172, 4.528], [3.188, 0.017, 5.01], [9.422, 9.47, 5.495], [2.045, 4.9, 5.918], [2.953, 0.019, 1.998], [1.646, 5.706, 2.656], [4.423, 8.028, 6.655], [10.717, 10.064, 2.362], [4.264, 9.39, 9.676], [9.846, 9.284, 9.931], [6.828, 7.985, 9.219], [6.525, 8.27, 3.794], [8.574, 1.11, 8.251]], "N": [[6.677, 1.384, 1.235], [8.138, 7.489, 2.855], [9.775, 2.826, 1.87], [7.985, 8.581, 10.872], [10.59, 8.773, 0.843], [8.403, 5.493, 0.142], [4.054, 3.755, 6.731], [9.969, 2.232, 7.398], [10.538, 5.971, 2.103], [1.684, 2.515, 9.473], [1.535, 3.873, 1.489], [3.052, 7.132, 3.307], [2.048, 9.82, 3.367], [3.151, 9.573, 0.49], [1.015, 0.703, 1.429], [2.771, 9.058, 5.976], [5.788, 9.175, 7.829], [3.128, 8.027, 8.448], [4.54, 1.047, 6.235], [8.996, 0.227, 10.092], [8.402, 4.881, 4.699], [1.475, 3.144, 6.75], [0.763, 6.157, 4.732], [8.89, 7.342, 5.898], [5.895, 10.564, 10.197], [5.227, 7.675, 10.61]], "O": [[4.332, 0.876, 3.262], [5.294, 3.863, 4.226], [6.921, 1.432, 7.112], [6.155, 6.478, 7.907], [3.542, 1.561, 0.453], [0.493, 10.504, 9.12], [0.512, 5.176, 10.007], [8.535, 10.342, 7.115], [3.13, 0.051, 8.83], [1.799, 0.474, 6.616], [7.191, 3.894, 2.225], [9.122, 5.261, 7.816], [2.426, 6.575, 0.72], [6.994, 2.03, 4.287], [7.393, 2.336, 9.647], [7.547, 9.733, 4.735], [1.88, 1.528, 4.193], [9.664, 3.229, 10.011], [5.972, 6.798, 5.177], [5.08, 9.396, 5.122], [5.607, 9.19, 2.26], [4.423, 2.768, 9.117], [10.552, 2.956, 4.35], [0.184, 8.715, 6.52], [1.023, 5.678, 7.617], [5.461, 6.409, 2.444], [10.285, 0.166, 4.676], [0.485, 7.956, 8.99], [10.539, 8.565, 3.863], [8.882, 10.892, 1.898], [4.755, 3.81, 1.212], [6.743, 4.07, 7.315], [6.113, 4.663, 10.007], [3.263, 5.103, 9.48], [2.734, 4.521, 3.994], [3.613, 6.239, 6.043], [8.872, 7.905, 8.623]], "Zr": [[1.712, 9.447, 7.747], [2.97, 3.576, 10.898], [5.572, 2.426, 2.678], [5.563, 1.574, 10.39], [8.578, 3.169, 3.668], [8.015, 4.329, 9.305], [6.357, 10.512, 6.373], [4.896, 4.781, 8.269], [1.702, 0.652, 10.276], [3.997, 7.844, 1.399], [7.024, 10.06, 0.972], [9.687, 6.445, 4.069]]}}, "structure_relaxed_by_dft": {"cubic_cell_side_angstrom": 10.904, "positions_angstrom": {"Hf": [[5.74, 2.726, 5.969], [0.264, 3.671, 8.373], [0.766, 2.38, 2.696], [1.948, 6.661, 9.66], [8.643, 1.669, 0.529], [6.369, 5.25, 1.018], [10.351, 4.467, 0.687], [10.263, 6.979, 7.463], [3.085, 2.029, 7.579], [4.452, 5.694, 4.143], [9.095, 7.291, 1.152], [0.274, 1.674, 5.794], [7.56, 5.801, 6.269], [1.645, 8.179, 4.539], [3.189, 0.041, 4.994], [9.412, 9.45, 5.48], [2.06, 4.869, 5.915], [2.972, 0.011, 1.964], [1.644, 5.7, 2.669], [4.433, 8.003, 6.655], [10.708, 10.052, 2.366], [4.268, 9.38, 9.663], [9.852, 9.269, 9.906], [6.837, 7.968, 9.219], [6.492, 8.261, 3.786], [8.579, 1.1, 8.243]], "N": [[6.647, 1.385, 1.238], [8.144, 7.54, 2.863], [9.762, 2.828, 1.866], [8.0, 8.604, 10.86], [10.611, 8.762, 0.834], [8.369, 5.505, 0.126], [4.034, 3.733, 6.719], [9.957, 2.235, 7.386], [10.508, 5.961, 2.099], [1.666, 2.515, 9.456], [1.503, 3.872, 1.498], [3.077, 7.118, 3.317], [2.059, 9.811, 3.363], [3.137, 9.527, 0.473], [1.021, 0.699, 1.443], [2.793, 9.064, 5.961], [5.79, 9.16, 7.831], [3.142, 8.011, 8.422], [4.548, 1.029, 6.247], [9.039, 0.243, 10.087], [8.384, 4.885, 4.686], [1.463, 3.127, 6.757], [0.775, 6.14, 4.699], [8.887, 7.324, 5.895], [5.901, 10.559, 10.183], [5.234, 7.639, 10.611]], "O": [[4.307, 0.896, 3.253], [5.293, 3.86, 4.235], [6.926, 1.431, 7.107], [6.147, 6.476, 7.896], [3.512, 1.564, 0.446], [0.469, 10.512, 9.041], [0.549, 5.16, 10.001], [8.562, 10.312, 7.121], [3.108, 0.037, 8.839], [1.807, 0.476, 6.601], [7.173, 3.903, 2.214], [9.134, 5.239, 7.804], [2.428, 6.534, 0.741], [6.974, 2.018, 4.288], [7.395, 2.314, 9.648], [7.547, 9.709, 4.737], [1.877, 1.541, 4.205], [9.647, 3.243, 9.999], [5.967, 6.79, 5.188], [5.087, 9.372, 5.123], [5.577, 9.212, 2.269], [4.395, 2.777, 9.108], [10.528, 2.957, 4.354], [0.207, 8.676, 6.481], [1.023, 5.667, 7.586], [5.477, 6.423, 2.465], [10.279, 0.16, 4.648], [0.499, 7.953, 8.968], [10.539, 8.553, 3.859], [8.869, 10.884, 1.894], [4.718, 3.839, 1.222], [6.728, 4.064, 7.307], [6.09, 4.633, 9.995], [3.253, 5.114, 9.46], [2.743, 4.504, 3.98], [3.622, 6.214, 6.045], [8.866, 7.877, 8.614]], "Zr": [[1.718, 9.433, 7.716], [2.932, 3.591, 10.883], [5.552, 2.44, 2.679], [5.544, 1.58, 10.374], [8.555, 3.167, 3.66], [7.989, 4.318, 9.279], [6.356, 10.497, 6.362], [4.872, 4.785, 8.257], [1.64, 0.654, 10.254], [3.978, 7.83, 1.422], [7.007, 10.053, 0.986], [9.684, 6.437, 4.061]]}}, "run_times": ["melt and quench on the learned potential PET-MAD-S 1.6 (with VASP's single points, to correct its pressure), 6 runs (96 to 101 atoms): 6,349 to 12,218 s each on 4 vCPUs (AMD EPYC).", "r²SCAN+rVV10 relaxation in VASP, 6 runs (96 to 101 atoms): 492 to 2,614 s each on 16 vCPUs (AMD EPYC).", "r²SCAN response to a field in VASP, 4 runs (96 to 101 atoms): 979 to 2,492 s each on 16 vCPUs (AMD EPYC, Intel Xeon).", "r²SCAN+rVV10 force constants in VASP, 4 runs (96 to 101 atoms): 543 to 999 s each on 16 vCPUs (AMD EPYC, Intel Xeon).", "r²SCAN+rVV10 elastic constants in VASP, 6 runs (96 to 101 atoms): 887 to 1,796 s each on 16 vCPUs (AMD EPYC, Intel Xeon).", "HSE06 levels in VASP, 4 runs (96 to 101 atoms): 209 to 447 s each on 16 vCPUs (AMD EPYC, Intel Xeon).", "r²SCAN optical spectrum in VASP, 4 runs (96 to 101 atoms): 619 to 1,171 s each on 16 vCPUs (AMD EPYC, Intel Xeon)."]}